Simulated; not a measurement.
{"step": "Mo(NH3)P* → MoP* + NH3*", "face": "β-Mo₂N(001)", "about": "Part of a network of reactions for the thermal atomic layer deposition of Mo2N on itself. The slab was cut from the crystal at rev-vdW-DF2's lattice (a = 4.244, c = 7.987 Å), and is 10.3 Å thick, with its lowest 67% of atoms held and Mo and N outermost. In rev-vdW-DF2 it had the lowest surface energy of 12 endings with the film's own formula, of 8 low-index faces that aren't polar, each in its smallest cell. In rev-vdW-DF2's tests of this slab with Cl, CO and an adatom, a finer k-mesh than the energies' moved an energy of adsorption by up to 0.03 eV (1.3%), a wider cell (where the site was the same) by 0.01 eV (0.4%), and more held layers by 0.01 eV (0.6%), where the percentages are of those energies' mean size. In rev-vdW-DF2 3.5% of the bulk crystal's phonon modes are imaginary, down to 125i cm⁻¹, so it may distort, though this slab didn't. By that functional's static energies this ending would take up more N wherever the film is stable, so a lone fragment here binds to a face that would probably be partly covered. Vibrations are taken on a rigid slab, so by the reduced mass the stretch of a bond to one of its N, other than H's, can be a quarter or more too low. The film is taken to be this form of the crystal, though it may grow in another, or be amorphous.", "method": "Plane-wave PAW DFT in our DFT code. rev-vdW-DF2 made the structures and vibrations, from starts that learned potentials proposed, and r²SCAN+rVV10, optB88-vdW and RPBE are single points on those structures. optB88-vdW is close kin to rev-vdW-DF2, so their agreement shows little, and RPBE has no dispersion, so it binds large fragments too weakly. A star marks what is adsorbed. Each fragment is alone in its cell on a clean face, where a film that grows is crowded and rough. Energies are electronic, with no zero-point energy unless they say so. The slab is Mo72N36, with its lowest 72 atoms held, in a cell of 1.08 nm² by 27.5 Å, with a dipole correction. Its k-mesh is 2×2 shifted for structures and 3×3 shifted for energies, which are extrapolated from a Gaussian smearing of 0.2 eV. Each energy had a search for lower electronic states. rev-vdW-DF2's also tested for a magnet, and the other methods have spin only where it found one. Wavenumbers are with the slab held still, so by the reduced mass the stretch of a bond to one of its atoms is too low, by up to about half where that atom is much the lighter. Reactants and products are each at their lowest found, and apart, from runs that aren't among those timed here. Atoms count as bonded within 1.22 times the sum of their covalent radii plus 0.1 Å, and hollows of different stacking aren't told apart.", "search": "The learned potential PET-MAD began 18 scans and 40 guesses with the bonds half made, and refined the lowest, which it also tried at 24 other places. Another learned potential climbed from 32 copies of the lowest tops. DFT tried 2 of the lowest paths, and a lower one may exist. Moves between sites and conformers are taken to be faster than the step. One calculator jumped between all these structures, which is the likely cause of any warning on its trajectory's energy.", "known_errors": ["Against 15 barriers of small molecules on Ru, Rh, Ir and NiAl, derived from measurements (three are those of functionals that match molecular beams, one of them RPBE), the mean absolute error was 0.41 eV (46% of the mean size) in rev-vdW-DF2, 0.50 (55%) in r²SCAN+rVV10, 0.35 (39%) in optB88-vdW and 0.16 (18%) in RPBE. On average rev-vdW-DF2 put the 7 from the gas 0.56 eV (77%) too low, the 5 splittings on the surface 0.29 eV (31%) too low and the 3 recombinations 0.28 eV (22%) too high. In rev-vdW-DF2, 29 differences between them of over 0.2 eV (0.87 on average) were 58% off, and 86% had the right sign. So rev-vdW-DF2 missed our pass mark (0.2 eV and 25%, with differences under 50% off and 85% right in sign). RPBE met it. Trends between faces are barely tested. No measured case had a halogen, a precursor or a large ligand, or was on Mo or a silicide.", "In all 26 whole reactions that were checked against tabulated enthalpies (of metal halides, carbonyls and RuO₄), all four methods put the way from the gaseous precursor to the film too far uphill, by a mean 1.6 to 1.9 eV a molecule (47% to 57% of the mean size). Their spread doesn't show this error, and how it's shared among the steps is unknown.", "A random 162 steps were searched again on PET-MAD alone, about three times as hard and from another seed. In rev-vdW-DF2 its top was over 0.1 eV lower (about 14% of a typical barrier) in 24, and that much higher in 11. Only 10 of the lower ones were converged saddles that lead to the products, and those were at most 0.5 eV lower.", "As a test of the program alone, VASP made r²SCAN+rVV10 single points on the same structures for 1099 steps of smaller fragments without spin. Its barriers differed from our DFT code's by a mean 0.004 eV (0.6% of their mean size), and by at most 0.03."], "outcome": "The top is a saddle that was converged on DFT's forces, with a negative curvature along its mode. DFT relaxations from its two sides gave the structures before and after it. Those could stop at 0.05 eV/Å, so either may be a shelf and no true minimum.", "top_above_the_reactants_eV": {"r²SCAN+rVV10": 0.85, "optB88-vdW": 0.84, "RPBE": 0.97}, "reaction_energy_eV": {"rev-vdW-DF2": 0.18, "r²SCAN+rVV10": 0.21, "optB88-vdW": 0.17, "RPBE": 0.34, "range": "0.17 eV, 76% of their mean size (0.04 eV without RPBE)", "signs": "agree"}, "rates": {"about": "By transition-state theory, at kT/h over the highest in free energy of the top and the two sides, with no tunnelling, diffusion or count of equivalent paths. Where two fragments meet, a constant is per site, and is to be multiplied by both coverages. The adsorbate's atoms vibrate harmonically on a rigid slab, with imaginary modes and those under 50 cm⁻¹ raised to that, which understates the entropy of what is loosely bound.", "°C": [200, 300, 400], "forward": {"rev-vdW-DF2_zero_point_change_to_the_top_eV": -0.04, "rev-vdW-DF2_prefactor_over_the_top_at_300_°C_per_s": "2.3e+12", "log10_rate_constant_per_s": {"rev-vdW-DF2": [3.7, 5.2, 6.3], "r²SCAN+rVV10": [3.7, 5.2, 6.3], "optB88-vdW": [3.8, 5.3, 6.4], "RPBE": [2.5, 4.2, 5.5], "range": [1.3, 1.1, 0.9], "range_without_RPBE": [0.1, 0.1, 0.1]}}, "backward": {"rev-vdW-DF2_zero_point_change_to_the_top_eV": -0.05, "rev-vdW-DF2_prefactor_over_the_top_at_300_°C_per_s": "3.0e+12", "log10_rate_constant_per_s": {"rev-vdW-DF2": [5.8, 7.0, 7.8], "r²SCAN+rVV10": [6.1, 7.2, 8.0], "optB88-vdW": [5.8, 7.0, 7.8], "RPBE": [6.3, 7.4, 8.2], "range": [0.5, 0.4, 0.4], "range_without_RPBE": [0.3, 0.2, 0.2]}}}, "in_rev-vdW-DF2": {"apart": {"Mo(NH3)P*": "Mo to 3 Mo and 1 N; P to 4 Mo", "MoP*": "Mo to 3 Mo and 1 N; P to 4 Mo", "NH3*": "N to 1 Mo"}, "along_the_path": {"before": {"eV_against_the_top_on_the_structures_mesh": -0.59, "parting_Mo1–N2_Å": 2.28, "bonded": "Mo to 3 Mo and 1 N; P to 4 Mo"}, "top": {"eV_against_the_top_on_the_structures_mesh": 0.0, "parting_Mo1–N2_Å": 2.67, "bonded": "Mo to 3 Mo and 1 N; N to 1 Mo; P to 4 Mo"}, "after": {"eV_against_the_top_on_the_structures_mesh": -0.08, "parting_Mo1–N2_Å": 3.08, "bonded": "Mo to 3 Mo and 1 N; N to 1 Mo; P to 4 Mo"}}, "at_the_top": {"bonds_to_the_slab_Å": {"Mo1–N(s)": [1.97], "Mo1–Mo(s)": [2.33, 2.73, 3.11], "N2–Mo(s)": [2.5], "P6–Mo(s)": [2.51, 2.55, 2.64, 2.67]}, "own_bonds_Å": {"N2–H3": 1.03, "N2–H4": 1.03, "N2–H5": 1.04, "Mo1–P6": 2.39}, "bader_charge_e": -0.28, "bader_charges_e": {"Mo1": 0.5, "N2": -1.12, "H3": 0.36, "H4": 0.38, "H5": 0.39, "P6": -0.79}, "work_function_eV": {"clean": 4.15, "with_it": 3.54}, "d_band_centre_of_the_bonded_atoms_when_clean_eV": -0.29, "largest_move_of_a_slab_atom_Å": 0.4, "wavenumbers_cm-1": "149i 80 102 111 168 206 214 239 258 356 409 511 1167 1543 1564 3142 3326 3416", "structure_Å": "Mo1 0.00 0.00 1.63; N2 -1.05 2.38 2.25; H3 -0.28 2.43 2.93; H4 -1.90 2.05 2.72; H5 -1.21 3.37 1.98; P6 0.40 -2.34 1.35; Mo(s) -1.05 2.24 -0.25; Mo(s) 1.87 -0.75 -0.21; N(s) 0.72 1.05 0.13; Mo(s) -1.19 -0.88 -0.17; Mo(s) -1.00 -3.71 -0.27; Mo(s) 1.87 -3.61 -0.23"}}, "doubts": ["Some of these results are doubtful; see the notes after them."], "notes_on_the_results": {"doubts": ["NH3* had the program's warning on its electronic state: density in vacuum."]}, "run_times": ["a search for a fragment's poses with the learned potential PET-MAD (114 atoms): 1,333 s on 16 vCPUs (Intel Xeon).", "a search for a step's saddles with the learned potential PET-MAD (114 atoms): 1,218 s on 16 vCPUs (AMD EPYC).", "rev-vdW-DF2 search for a saddle and its ends in our DFT code, with the learned potential PET-MAD choosing the steps (114 atoms): 871 s on 16 vCPUs (AMD EPYC).", "rev-vdW-DF2 relaxation of a slab in our DFT code (108 atoms): 56 s on 16 vCPUs (AMD EPYC).", "rev-vdW-DF2 single point on a slab in our DFT code, with a search for lower electronic states, 3 runs (108 to 114 atoms): 31 to 1,487 s each on 16 vCPUs (AMD EPYC, Intel Xeon).", "r²SCAN+rVV10 single point on a slab in our DFT code, with a search for lower electronic states, 2 runs (108 to 114 atoms): 197 to 227 s each on 16 vCPUs (AMD EPYC).", "optB88-vdW single point on a slab in our DFT code, with a search for lower electronic states, 2 runs (108 to 114 atoms): 88 to 95 s each on 16 vCPUs (Intel Xeon).", "RPBE single point on a slab in our DFT code, with a search for lower electronic states, 2 runs (108 to 114 atoms): 122 to 158 s each on 16 vCPUs (Intel Xeon).", "searches for saddles and their ends with a learned potential, and not DFT (114 atoms): 41 s on one shared H100.", "rev-vdW-DF2 force constants of an adsorbate by finite differences in our DFT code (114 atoms): 1,087 s on 16 vCPUs (Intel Xeon)."]}